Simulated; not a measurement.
{"formula": "CaCoGeO4", "space_group": "Pnma", "property": "effective masses", "method": {"name": "r²SCAN+U without spin–orbit coupling or phonons, as the bare bands' conductivity masses, averaged over each edge's carriers at 300 K", "program": "The DFT code and BoltzTraP2 26.3.1", "known_error": "We have no test on magnets, whose masses depend strongly on the functional and the U."}, "notes": ["A carrier's mass is the harmonic mean over directions.", "The distance to the next band is the least at one k-point, among the states within 0.1 eV of the edge.", "A density-of-states mass is that of one band with both spins which would hold as many carriers.", "The moments are held in their order, which a real crystal may have lost at 300 K. Another order, even of nearly the same energy, can halve or double a heavy mass.", "These masses can depend strongly on the U, and with the same U two codes differed by a quarter in one of our tests. Real carriers in such a crystal may hop as small polarons, which are left out.", "The remaining notes are on the crystal's structure and ground state.", "In our tests on oxides, the gap in r²SCAN with a U missed measured ones by 0.5 eV on average, and was about as often too wide as too narrow.", "r²SCAN+U can choose the wrong magnetic order, or give one to a crystal that really has none."], "caution": "Some of these results are doubtful; see the notes after them.", "values": {"electron_mass_mₑ": 0.42, "electron_masses_by_direction_mₑ": {"along c": 0.39, "along b": 0.44, "along a": 0.45}, "electron_density_of_states_mass_mₑ": 0.28, "effective_density_of_conduction_states_at_300_K_per_cm3": 3.6e+18, "conduction_bottom_at": "Γ", "distance_to_the_next_conduction_band_of_its_spin_eV": 0.41, "distance_to_the_conduction_bottom_of_the_other_spin_eV": 0.07, "hole_mass_mₑ": 2.8, "hole_masses_by_direction_mₑ": {"along b": 1.2, "along c": 6.1, "along a": 10}, "hole_density_of_states_mass_mₑ": 2.2, "effective_density_of_valence_states_at_300_K_per_cm3": 8.4e+19, "valence_top_at": "Γ", "distance_to_the_next_valence_band_of_its_spin_eV": 0.0, "distance_to_the_valence_top_of_the_other_spin_eV": 0.21}, "structure": {"cell": {"a": 11.251, "b": 6.399, "c": 5.019}, "sites": [["Ca", "4c", 0.2267, 0.25, 0.4896], ["Co", "4a", 0, 0, 0], ["Ge", "4c", 0.42, 0.25, 0.9239], ["O", "4c", 0.0578, 0.25, 0.7504], ["O", "4c", 0.4202, 0.25, 0.2721], ["O", "8d", 0.1486, 0.5327, 0.2711]], "relaxed_in": "r²SCAN+U (U = 2.3 eV on Co)", "starting_structure": "a calculated one from the Materials Project"}, "ground_state": {"method": "r²SCAN+U", "program": "dft", "energy_above_hull_meV_per_atom": 0, "magnetic_order": "ferromagnetic", "kind_of_order_is_decided_in_this_method": false}, "notes_on_the_results": {"notes": ["HSE06 puts the valence top in the other spin, so the holes' masses may differ from these.", "The remaining notes are on the crystal's structure and ground state.", "The magnetic order is undecided, since the lowest states are too close to rank with confidence.", "The gap depends on the order: in r²SCAN+U and on the same k-points, another state, with opposed spins and no net moment, has a gap that is 0.11 eV wider."]}, "run_times": {"this_property": ["r²SCAN+U single point with band energies, 6 runs (28 atoms, 120 k-points, spin-polarised): from 38 s (bands at 36 k-points) to 2.8 min (bands at 162 k-points) on 16 vCPUs (Intel Xeon), summing to 11 min.", "BoltzTraP2, band interpolation and Boltzmann transport (28 atoms, 17 bands, 369 irreducible k-points): 12 s on 4 vCPUs (Intel Xeon).", "Together these used 3.0 vCPU-hours."]}}